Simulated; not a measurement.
{"formula": "Tb3Fe5O12", "space_group": "Ia-3d", "property": "the elastic constants, and the bulk, shear and Young's moduli", "method": {"name": "small strains, starting from the crystal as relaxed in LDA", "program": "our DFT code", "run_in": "LDA", "as_run": ["Our DFT code strained the relaxed crystal, in LDA."], "in_general": "The cell is strained slightly along each independent direction, its atoms are relaxed, and the elastic constants are read from the stresses, in the ground state's own method and magnetic order. The moduli are Hill's means for a dense polycrystal at 0 K. They say how a perfect crystal gives at first, and nothing of when it yields or breaks. Our DFT code, VASP or ABINIT gives the forces and stresses, and our own scripts fit the constants to them. Outside our DFT code they also relax the atoms, and they correct VASP's stress for its cutoff.", "caveats": ["The ground state's runs didn't search the filling of the open d or f shell, so a state of lower energy, perhaps with a gap, may have been missed.", "Our PAW files hold the 4f electrons of Tb in the core, as those of a trivalent ion, so its 4f moments and levels are left out unless a method treats that shell by name."]}, "notes": ["Our DFT code strained the relaxed crystal, in LDA."], "structure": {"cell": {"a": 12.111}, "sites": [["Tb", "24c", 0.125, 0, 0.25], ["Fe", "16a", 0, 0, 0], ["Fe", "24d", 0.375, 0, 0.25], ["O", "96h", 0.0284, 0.0566, 0.649]], "relaxed_in": "LDA", "starting_structure": "a measured one from the Crystallography Open Database"}, "values": {"bulk_modulus_in_GPa": 175, "shear_modulus_in_GPa": 73, "Young's_modulus_in_GPa": 191}, "notes_on_the_results": {"notes": ["Elastic constants in GPa (atoms relaxed under strains of about 2%): C₁₁ = 275, C₁₂ = 125, C₄₄ = 71.3.", "A polycrystal, by Hill's mean: bulk modulus 175 GPa, shear modulus 72.6 GPa, Young's modulus 191 GPa, Poisson's ratio 0.32."]}, "run_times": {"this_calculation": ["Our DFT code, LDA relaxation in a fixed cell for the elastic constants, 2 runs (80 atoms, 7×7×7 k-mesh, spin-polarised, 6 steps): 24 to 33 min each on 32 vCPUs (AMD EPYC).", "Our DFT code, LDA relaxation in a fixed cell for the elastic constants (80 atoms, 7×7×7 k-mesh, spin-polarised, 1 step): 3.1 min on 16 vCPUs (AMD EPYC).", "Together these used 31 vCPU-hours."]}}